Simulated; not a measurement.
{"formula": "PdS2O7", "space_group": "P2_1/c", "property": "lattice thermal conductivity", "of": {"temperature_K": 600}, "method": {"name": "the phonons' Boltzmann equation with three-phonon, four-phonon and isotope scattering but none by spins, and wave-like tunnelling between branches, on forces from r²SCAN", "program": "The DFT code, phono3py 4.13 and FourPhonon 1.3, with our own scripts for the force constants", "known_error": "In our tests near 300 K, some in PBEsol, crystals that were too anharmonic for this method or had imaginary modes came out at 0.3 to 4 times the measured value."}, "notes": ["The crystal is taken as perfectly ordered, and any mixing of its elements on one kind of site, as in a solid solution, would usually lower the conductivity, and greatly if their masses differ widely.", "The forces are those of the antiferromagnetic state that was calculated, at 0 K. Heat that the spins carry is left out, and so is their scattering of phonons. That scattering would lower the lattice's part, above all where the spins are disordered. In our test at 300 K, MnF₂, MnO and MnTe, and NiO and Fe₂O₃ with a U, came out at 0.7 to 1.4 times their measured conductivities, but Cr₂O₃ at 3.4 times.", "An element's sites are numbered in the order in which the structure lists them.", "Wavevectors q are in the reciprocal axes of the conventional cell.", "The remaining notes are on the crystal's structure and ground state.", "r²SCAN can choose the wrong magnetic order, or give one to a crystal that really has none."], "caution": "Some of these results are doubtful; see the notes after them.", "structure": {"cell": {"a": 5.075, "b": 12.904, "c": 9.429, "beta": 121.2}, "sites": [["Pd", "4e", 0.1268, 0.1505, 0.3309], ["S", "4e", 0.2795, 0.6885, 0.5836], ["S", "4e", 0.3704, 0.0226, 0.6953], ["O", "4e", 0.0061, 0.1818, 0.0747], ["O", "4e", 0.1948, 0.5167, 0.2664], ["O", "4e", 0.22, 0.1091, 0.5829], ["O", "4e", 0.2516, 0.7484, 0.7057], ["O", "4e", 0.3167, 0.5676, 0.6465], ["O", "4e", 0.4461, 0.2112, 0.922], ["O", "4e", 0.4808, 0.5566, 0.1303]], "relaxed_in": "r²SCAN", "starting_structure": "a calculated one from the Materials Project"}, "values": {"conductivity_W_per_m_K": null}, "ground_state": {"method": "r²SCAN", "program": "dft", "energy_above_hull_meV_per_atom": 0, "magnetic_order": "antiferromagnetic"}, "notes_on_the_results": {"notes": ["The conductivity isn't settled, since the calculation gives its phonons a mean width of 9.0% of their frequencies, which is too wide for the method, whose limit is 8%. That width may be the method's error, since the crystal has stiff bonds, with phonons up to 1315 cm⁻¹, and where such bonds swing, as in a molecular ion, this method can overstate four-phonon scattering. Without four-phonon scattering, whose calculated rates are unsure once they are so high, the mean width would be 3.8%. The fitted force constants give no imaginary phonon.", "The solution itself came to 1.15 W/(m K), as a mean over directions. That and the figures below may be far off, and count as no values. In our tests, crystals that were too anharmonic mostly came out at 0.4 to 0.9 times their measured conductivities, but CuI at 4 times. The force constants were fitted to the forces in 70 randomly displaced supercells, with Born charges found by perturbation theory with PBEsol+U, on the crystal as relaxed in that, with a U of 3.5 eV on Pd.", "By direction, the solution came to 1.28 W/(m K) along a, 1.07 along b and 1.05 along c, and its principal values are 1.05, 1.07 and 1.33. The lowest lies 5° from c.", "The heat capacity is 2.67 MJ/(m³ K). In displacements as large as classical thermal motion's, the cubic forces are 19% of the harmonic ones. The strongest bonds set that figure, which says little of a loosely held atom. Over all the modes, most of which carry little heat, the phonons' widths are on average 9.0% of their frequencies, and would be 3.8% without four-phonon scattering. Four-phonon collisions make 37% of the scattering of those that carry the heat.", "Half of the heat is carried by phonons below 35 cm⁻¹, and nine tenths below 97, in a spectrum that reaches 1315 and whose widest gap runs from 799 to 1031. Half is carried by free paths of over 13 nm, in modes that hold 0.45% of the heat capacity. Half is carried by phonons that are faster than 2.3 km/s, and half by those that live longer than 4.7 ps. These medians follow whichever modes still carry the heat, so more scattering can raise them.", "By frequency, in steps of 25 cm⁻¹ from zero, the shares of the heat are 17, 55, 15, 4, 2, 1, 1, 1 and 0%, with 5% above 225. By branch, counted from the lowest at each wavevector, the first 6 carry 35, 28, 15, 5, 2 and 1%, and the other 114 together 14%.", "These are the 8 modes with the largest shares of the heat on this mesh of 105 wavevectors, each with its number of equivalent wavevectors, its frequency, speed and lifetime, and their joint share: branch 2 at q = (0, 0, 1/5), ×2, 19 cm⁻¹, 2.6 km/s, 20 ps, 5.3%; branch 1 at q = (1/7, 0, −1/5), ×2, 23 cm⁻¹, 2.7 km/s, 12 ps, 4.1%; branch 1 at q = (1/7, 1/3, −1/5), ×4, 26 cm⁻¹, 2.2 km/s, 11 ps, 4.1%; branch 1 at q = (0, 0, 1/5), ×2, 18 cm⁻¹, 2.4 km/s, 18 ps, 3.9%; branch 2 at q = (0, 1/3, 0), ×2, 29 cm⁻¹, 2.8 km/s, 9.7 ps, 3.5%; branch 2 at q = (1/7, 1/3, −1/5), ×4, 31 cm⁻¹, 2.6 km/s, 6.3 ps, 3.3%; branch 1 at q = (1/7, 1/3, 0), ×4, 30 cm⁻¹, 2.3 km/s, 8.4 ps, 3.3%; branch 1 at q = (0, 1/3, 0), ×2, 17 cm⁻¹, 2.1 km/s, 16 ps, 3.1%. The modes nearest Γ also stand for the longer waves that the mesh misses, so their shares, and those of the lowest frequencies, depend on the mesh. The four-phonon rates are sampled at random, so the lifetime and share of a mode that is scattered mostly that way can be far off.", "It would be 47% higher without four-phonon scattering, the same with one isotope of each element, and the same by relaxation times. Tunnelling between modes gives 45% of it, or 0.52 W/(m K), which is left out of the shares of the heat above. Our own correction for the longest sound waves, which phono3py's mesh samples poorly, gives 12% of the conductivity. In grains of 100 nm, whose walls scatter every phonon, it is 1.05 W/(m K), or 91% as much. Of the heat in those grains, tunnelling aside, half is carried below 37 cm⁻¹ and nine tenths below 119, and the lowest three branches carry 74%. With the bulk crystal's tunnelling, the conductivity within such a grain is 1.17 W/(m K) along a, 0.99 along b and 0.97 along c. Tunnelling isn't calculated again for the mean values without four-phonon scattering, with one isotope of each element and in grains, but is held at 0.52 W/(m K).", "By the fitted force constants, the lowest optical mode at Γ is 50 cm⁻¹, with 54% of its kinetic energy on O (15% on O4 and 14% on O1), 30% on Pd and 16% on S (13% on S1); and the lowest mode of the waves that double the cell, at q = (0, 1/2, 0), is 26 cm⁻¹, moving the atoms mostly along c, with 41% of its kinetic energy on O, 37% on Pd and 22% on S (11% on S2 and 11% on S1). Under 40 cm⁻¹ the fit can be off by tens of cm⁻¹, and can hide a weak instability.", "At 600 K its phonons are strongly damped. Heat then also shifts their frequencies, which is left out, and can change the value by a third or more. The widths and the four-phonon share may be too high, and the conductivity too low, since the crystal has stiff bonds, with phonons up to 1315 cm⁻¹, and where such bonds swing, as in a molecular ion, this method can overstate four-phonon scattering.", "A separate calculation of its harmonic spectrum, by frozen waves, found no imaginary mode at its own wavevectors.", "The remaining notes are on the crystal's structure and ground state.", "Without a U, the gap in r²SCAN of a compound with moments on an open d shell can be several times too narrow."]}, "run_times": {"this_property": ["Drawing of randomly displaced supercells: 7 s on 4 vCPUs (AMD EPYC).", "r²SCAN single point, 74 runs (spin-polarised): from 17 s (120 atoms, 2 k-points) to 2.6 min (200 atoms, 6 k-points) on 16 vCPUs (AMD EPYC), summing to 56 min.", "PBEsol+U single point, 2 runs (40 atoms, spin-polarised): 22 s (24 k-points) and 57 s (80 k-points) on 16 vCPUs (AMD EPYC).", "PBEsol+U relaxation (40 atoms, 24 k-points, spin-polarised, 9 steps): 60 s on 16 vCPUs (AMD EPYC).", "PBEsol+U single point with band energies, 2 runs (40 atoms, 80 k-points, spin-polarised): 86 s (bands at 36 k-points) and 2.4 min (bands at 56 k-points) on 16 vCPUs (AMD EPYC).", "PBEsol+U DFPT permittivity and Born charges with their ground state (40 atoms, 36 k-points, 144-point k-mesh for the field's response in a reduced basis, spin-polarised): 13 min on 16 vCPUs (AMD EPYC).", "phono3py and FourPhonon, phonon Boltzmann transport with three-phonon scattering and randomly sampled four-phonon processes, after a fit of force constants to given forces (40 atoms, 105 three-phonon q-points): 14 min on 16 vCPUs (Intel Xeon).", "Together these used 24 vCPU-hours."]}}